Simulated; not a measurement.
{"formula": "Sr2AmNbO6", "space_group": "P2_1/c", "property": "Bader charges", "method": {"name": "r²SCAN, with Bader's analysis of the density", "program": "our DFT code", "known_error": "In our tests on over 100 crystals, our DFT code's and VASP's mean charges of an element differed by 0.01 e in the median, and by about 0.3 e at most, in perchlorates, where our DFT code's match a calculation with all the electrons."}, "notes": ["A Bader charge is not an oxidation state: in a salt it's usually smaller, and in an alloy it also counts how the atoms share the space.", "Our own script averages the atoms' charges, and gives any maximum of the density on a bond between two like atoms of a non-metal or metalloid to those atoms.", "The values leave out spin–orbit coupling.", "The remaining notes are on the crystal's structure and ground state.", "Nearly all the compounds of Am from which the hull is built are copies of like elements' compounds, so a missing competing phase is likelier than usual.", "A partly filled 5f shell has several states in r²SCAN, and a calculation can end in one that is up to 0.1 eV per atom above the lowest, with another gap and another ranking of the magnetic orders. In our tests against measurement, r²SCAN bound trivalent americium too weakly, by about 0.8 eV for each Am atom, and tetravalent by 0.4. So it can make americium divalent where it really isn't.", "The ground state's moments on americium are the spins alone, without the orbital moments that spin–orbit coupling brings. In trivalent americium, the usual kind, the orbital moment cancels the spin, so americium may really have no moment.", "r²SCAN puts the filled 5f levels of americium too high and the empty ones too low, so the real gap may be much wider than r²SCAN's, as it was by 1.5 to 2 eV in our tests of three dioxides.", "The ground state's two gaps alone don't show whether spin–orbit coupling has inverted the bands.", "With spin–orbit coupling a gap in r²SCAN is usually too narrow, unless the bands are inverted, so it needn't be nearer the real one than the gap without.", "r²SCAN can choose the wrong magnetic order, or give one to a crystal that really has none."], "caution": "The crystal's structure or ground state is in some doubt; see the notes after the results.", "values": {"mean_charges_e": {"Sr": 1.61, "Am": 2.05, "Nb": 2.85, "O": -1.35}, "mean_basin_volumes_Å3": {"Sr": 16.7, "Am": 17.3, "Nb": 9.0, "O": 14.4}}, "structure": {"cell": {"a": 5.875, "b": 5.987, "c": 10.15, "beta": 125.04}, "sites": [["Sr", "4e", 0.2594, 0.0425, 0.7484], ["Am", "2a", 0, 0, 0], ["Nb", "2d", 0.5, 0, 0.5], ["O", "4e", 0.1765, 0.0385, 0.2695], ["O", "4e", 0.271, 0.6909, 0.0436], ["O", "4e", 0.3714, 0.2285, 0.0567]], "relaxed_in": "r²SCAN", "starting_structure": "a guess, made by putting other elements into another crystal's structure, with its cell estimated from like compounds, by learned potentials and a fit to DFT's volumes"}, "ground_state": {"method": "r²SCAN", "program": "our DFT code", "energy_above_hull_meV_per_atom": 10, "magnetic_order": "ferromagnetic", "kind_of_order_is_decided_in_this_method": false}, "notes_on_the_results": {"notes": ["The remaining notes are on the crystal's structure and ground state.", "The magnetic order is undecided, since the lowest states are too close to rank with confidence.", "The gap depends on the order: in r²SCAN and on the same k-points, another state, with opposed spins and no net moment, has a gap that is 0.07 eV wider."]}, "run_times": {"this_property": ["Our DFT code, r²SCAN single point with Bader charges (20 atoms, 192 k-points, spin-polarised): 2.3 min on 16 vCPUs (Intel Xeon)."]}}